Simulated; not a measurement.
{"material": "Cu(001) on TeO₂(101) (paratellurite structure)", "family": "metal films on oxides and halides", "design": {"metal": "Cu(001)", "substrate": "TeO2(101)"}, "interface": "Cu(001) on TeO₂(101) (paratellurite structure)", "metal_structure": "fcc", "model": "A clean film on a clean face, at 0 K. It is strained to a common cell with at least six of its atoms to a layer, and never to a smaller one or a multiple of that, even where the two lattices match, so it usually meets the face at many different sites. The work of adhesion is the work to part them, or twice the metal's surface energy if that is less. The contact angle follows from it by the Young–Dupré equation.", "method": "r²SCAN+rVV10 with PAW at 450 eV, in the DFT code. The learned potential PET-MAD searched for the face's reconstruction and the film's placing, and DFT relaxed the lowest that it found, with the ceramic's lower half held and the film's outer layers rigid. There is no dipole correction. Each material's crystal and surface energy, and an insulator's band edges, were calculated once beforehand, and aren't among this design's timed runs.", "check_against_measurements": {"summary": "The work of adhesion was compared with published wetting, mostly read at second hand (Harding 1970, Ogino 1973, Li 1992, Gladkikh 2015, and others). Nearly all is of liquid drops, whose works were divided by 0.78, the median ratio of the liquids' measured tensions to the calculated surface energies. On 46 pairs, changes were 0.73 J/m² off, against 0.84 for predicting none, but changes of substrate alone were no better than predicting none, and Fe, Co and Ni on silica came out about 1 J/m² too low. So the least change is supported only for a change of metal. A single contact angle, fitted to all pairs, does better, at 0.60. Pairs that reacted in the laboratory were left out, though some are allowed here, such as Ti on MgO. The angle was not scored, and the height and the barrier are unchecked. Three pairs that were found later, on Y₂O₃ and BaTiO₃, were missed by 0.4 to 0.6 J/m², and leave those figures nearly as they are. Only 16 of the listed crystals were compared, so the rest are unchecked, as are films of Sb, Bi and compounds.", "properties": {"work of adhesion": {"bar": "missed, with an error in a change of 0.73 J/m² where at most 0.45 was allowed, and 73% of signs right where 80% were needed", "least_change_taken_as_resolved": "0.8 J/m²"}}, "failed": {"a work of adhesion's change between two substrates": "an error in a change of 0.68 J/m², against a bar of 0.45 and 0.60 for predicting no change"}}, "work_of_adhesion_J_per_m2": 0.85, "work_to_part_J_per_m2": 0.85, "work_to_part_before_sides_relax_J_per_m2": 1.39, "work_to_part_by_PET_MAD_J_per_m2": 0.65, "contact_angle_degrees": 125, "metal_surface_energy_J_per_m2": 2.02, "ceramic_surface_energy_mean_of_both_faces_J_per_m2": 0.53, "first_layer_above_highest_ceramic_atom_angstrom": 1.89, "first_layer_to_nearest_ceramic_atom": {"Cu–Te": {"least_angstrom": 2.48, "mean_angstrom": 3.08}, "Cu–O": {"least_angstrom": 2.01, "mean_angstrom": 2.63}}, "in_the_top_angstrom_of_a_cell_of_the_bare_face": "3 O and 2 Te", "area_angstrom2": 86.3, "film_principal_strains": [0.0221, -0.0493], "angle_as_laid_between_film_shortest_in_plane_bond_and_face_shortest_repeat_degrees": 0.0, "k_mesh": [5, 2, 1], "electron_barrier_with_HSE06_edges_eV": 1.57, "ceramic_HSE06_gap_on_its_mesh_eV": 4.25, "barrier_range_over_the_middle_atoms_eV": 0.32, "barrier_definition": "The bulk's HSE06 conduction edge, lined up on the electrostatic potential at the slab's middle atoms, less the slab's r²SCAN+rVV10 Fermi level. The range is the span of those atoms' line-ups. That span is between single sites of a thin, relaxed slab, and isn't the mean's error. In 173 test designs the innermost atoms alone moved the mean by at most about 0.25 eV.", "bulk_HSE06_and_r2SCAN_edges_seconds_on_16_CPUs": 32, "crystals": ["TeO₂ is indexed in P41212, with a = 4.788 Å, c = 7.630 Å, as DFT relaxed it. It started from the Crystallography Open Database's entry 1530871, which PET-MAD relaxed first."], "structure_relaxed_by_PET_MAD": {"cell_angstrom": [[0.0, 4.788, 0.0], [-18.015, 0.0, 0.0], [0.0, 0.0, 29.363]], "elements": ["Te", "Te", "O", "O", "O", "O", "O", "O", "Te", "Te", "O", "O", "O", "O", "Te", "Te", "O", "O", "O", "O", "O", "O", "Te", "Te", "Te", "Te", "O", "O", "O", "O", "O", "O", "Te", "Te", "O", "O", "O", "O", "Te", "Te", "O", "O", "O", "O", "O", "O", "Te", "Te", "Te", "Te", "O", "O", "O", "O", "O", "O", "Te", "Te", "O", "O", "O", "O", "Te", "Te", "O", "O", "O", "O", "O", "O", "Te", "Te", "Cu", "Cu", "Cu", "Cu", "Cu", "Cu", "Cu", "Cu", "Cu", "Cu", "Cu", "Cu", "Cu", "Cu", "Cu", "Cu", "Cu", "Cu", "Cu", "Cu", "Cu", "Cu", "Cu", "Cu", "Cu", "Cu", "Cu", "Cu", "Cu", "Cu", "Cu", "Cu", "Cu", "Cu", "Cu", "Cu", "Cu", "Cu", "Cu", "Cu", "Cu", "Cu", "Cu", "Cu", "Cu", "Cu", "Cu", "Cu", "Cu", "Cu", "Cu", "Cu", "Cu", "Cu", "Cu", "Cu"], "positions_angstrom": [[-6.805, 0.039, 5.586], [-15.812, 0.039, 5.586], [-17.869, 4.063, 5.708], [-8.862, 4.063, 5.708], [-5.053, 0.873, 5.5], [-14.06, 0.873, 5.5], [-2.329, 0.701, 5.995], [-11.336, 0.701, 5.995], [-3.59, 2.063, 6.303], [-12.598, 2.063, 6.303], [-7.541, 1.398, 6.652], [-16.549, 1.398, 6.652], [-6.134, 3.712, 7.036], [-15.142, 3.712, 7.036], [-0.887, 4.584, 7.188], [-9.895, 4.584, 7.188], [-2.133, 3.184, 7.422], [-11.14, 3.184, 7.422], [-8.699, 3.139, 8.345], [-17.707, 3.139, 8.345], [-4.24, 1.671, 8.042], [-13.248, 1.671, 8.042], [-6.954, 2.504, 8.329], [-15.962, 2.504, 8.329], [-3.885, 0.102, 9.475], [-12.892, 0.102, 9.475], [-6.538, 4.107, 9.624], [-15.546, 4.107, 9.624], [-2.103, 0.656, 9.65], [-11.11, 0.656, 9.65], [-8.51, 1.106, 10.205], [-17.518, 1.106, 10.205], [-0.969, 2.279, 10.493], [-9.977, 2.279, 10.493], [-4.771, 1.241, 10.691], [-13.779, 1.241, 10.691], [-3.431, 3.678, 11.197], [-12.456, 3.668, 11.221], [-7.184, 4.659, 11.329], [-16.208, 4.649, 11.33], [-8.684, 3.522, 11.629], [-17.699, 3.525, 11.649], [-6.128, 3.021, 12.147], [-15.152, 3.01, 12.197], [-1.591, 1.703, 12.206], [-10.601, 1.685, 12.213], [-4.325, 2.483, 12.359], [-13.348, 2.469, 12.366], [-1.316, 0.114, 13.532], [-10.222, 0.072, 13.487], [-4.118, 4.01, 13.855], [-13.086, 3.958, 13.888], [-8.455, 0.717, 13.664], [-17.58, 0.792, 13.831], [-5.845, 1.167, 14.411], [-15.056, 0.894, 14.609], [-7.391, 2.295, 14.688], [-16.427, 2.189, 14.884], [-2.336, 1.226, 14.714], [-11.108, 1.1, 14.845], [-0.883, 3.629, 15.192], [-9.586, 3.473, 15.051], [-4.726, 4.673, 15.533], [-13.592, 4.578, 15.602], [-6.252, 3.593, 15.997], [-14.91, 3.289, 16.166], [-3.638, 2.984, 16.357], [-12.168, 3.151, 16.436], [-7.991, 1.539, 16.307], [-17.256, 1.697, 16.5], [-1.774, 2.382, 16.359], [-10.39, 2.325, 16.38], [-14.636, 0.926, 18.493], [-12.151, 0.999, 18.537], [-9.647, 1.008, 18.526], [-7.145, 1.192, 18.175], [-4.497, 0.862, 18.42], [-1.854, 0.991, 18.535], [-17.177, 0.9, 18.339], [-14.803, 3.318, 18.278], [-12.182, 3.413, 18.455], [-9.472, 3.45, 18.523], [-6.775, 3.587, 18.183], [-4.253, 3.251, 18.354], [-1.758, 3.447, 18.639], [-17.313, 3.308, 18.422], [-15.981, 2.148, 20.22], [-13.45, 2.201, 20.24], [-10.85, 2.216, 20.286], [-8.216, 2.24, 20.22], [-5.734, 2.177, 20.124], [-3.155, 2.171, 20.276], [-0.502, 2.181, 20.287], [-15.97, -0.258, 20.203], [-13.426, -0.228, 20.261], [-10.843, -0.201, 20.275], [-8.159, -0.148, 20.178], [-5.7, -0.229, 20.197], [-3.164, -0.213, 20.266], [-0.451, -0.178, 20.258], [-14.692, 0.994, 22.082], [-12.118, 0.994, 22.082], [-9.545, 0.994, 22.082], [-6.971, 0.994, 22.082], [-4.398, 0.994, 22.082], [-1.824, 0.994, 22.082], [-17.266, 0.994, 22.082], [-14.692, 3.388, 22.082], [-12.118, 3.388, 22.082], [-9.545, 3.388, 22.082], [-6.971, 3.388, 22.082], [-4.398, 3.388, 22.082], [-1.824, 3.388, 22.082], [-17.266, 3.388, 22.082], [-15.979, 2.191, 23.863], [-13.405, 2.191, 23.863], [-10.832, 2.191, 23.863], [-8.258, 2.191, 23.863], [-5.684, 2.191, 23.863], [-3.111, 2.191, 23.863], [-0.537, 2.191, 23.863], [-15.979, -0.203, 23.863], [-13.405, -0.203, 23.863], [-10.832, -0.203, 23.863], [-8.258, -0.203, 23.863], [-5.684, -0.203, 23.863], [-3.111, -0.203, 23.863], [-0.537, -0.203, 23.863]]}, "structure_relaxed_by_DFT": {"cell_angstrom": [[0.0, 4.788, 0.0], [-18.015, 0.0, 0.0], [0.0, 0.0, 29.363]], "elements": ["Te", "Te", "O", "O", "O", "O", "O", "O", "Te", "Te", "O", "O", "O", "O", "Te", "Te", "O", "O", "O", "O", "O", "O", "Te", "Te", "Te", "Te", "O", "O", "O", "O", "O", "O", "Te", "Te", "O", "O", "O", "O", "Te", "Te", "O", "O", "O", "O", "O", "O", "Te", "Te", "Te", "Te", "O", "O", "O", "O", "O", "O", "Te", "Te", "O", "O", "O", "O", "Te", "Te", "O", "O", "O", "O", "O", "O", "Te", "Te", "Cu", "Cu", "Cu", "Cu", "Cu", "Cu", "Cu", "Cu", "Cu", "Cu", "Cu", "Cu", "Cu", "Cu", "Cu", "Cu", "Cu", "Cu", "Cu", "Cu", "Cu", "Cu", "Cu", "Cu", "Cu", "Cu", "Cu", "Cu", "Cu", "Cu", "Cu", "Cu", "Cu", "Cu", "Cu", "Cu", "Cu", "Cu", "Cu", "Cu", "Cu", "Cu", "Cu", "Cu", "Cu", "Cu", "Cu", "Cu", "Cu", "Cu", "Cu", "Cu", "Cu", "Cu", "Cu", "Cu"], "positions_angstrom": [[-6.805, 0.039, 5.586], [-15.812, 0.039, 5.586], [-17.869, 4.063, 5.708], [-8.862, 4.063, 5.708], [-5.053, 0.873, 5.5], [-14.06, 0.873, 5.5], [-2.329, 0.701, 5.995], [-11.336, 0.701, 5.995], [-3.59, 2.063, 6.303], [-12.598, 2.063, 6.303], [-7.541, 1.398, 6.652], [-16.549, 1.398, 6.652], [-6.134, 3.712, 7.036], [-15.142, 3.712, 7.036], [-0.887, 4.584, 7.188], [-9.895, 4.584, 7.188], [-2.133, 3.184, 7.422], [-11.14, 3.184, 7.422], [-8.699, 3.139, 8.345], [-17.707, 3.139, 8.345], [-4.24, 1.671, 8.042], [-13.248, 1.671, 8.042], [-6.954, 2.504, 8.329], [-15.962, 2.504, 8.329], [-3.885, 0.102, 9.475], [-12.892, 0.102, 9.475], [-6.538, 4.107, 9.624], [-15.546, 4.107, 9.624], [-2.103, 0.656, 9.65], [-11.11, 0.656, 9.65], [-8.51, 1.106, 10.205], [-17.518, 1.106, 10.205], [-0.969, 2.279, 10.493], [-9.977, 2.279, 10.493], [-4.771, 1.241, 10.691], [-13.779, 1.241, 10.691], [-3.456, 3.673, 11.171], [-12.476, 3.666, 11.193], [-7.194, 4.646, 11.328], [-16.209, 4.635, 11.33], [-8.682, 3.512, 11.602], [-17.694, 3.519, 11.623], [-6.14, 3.014, 12.132], [-15.158, 3.003, 12.169], [-1.586, 1.737, 12.192], [-10.608, 1.71, 12.189], [-4.341, 2.49, 12.349], [-13.354, 2.482, 12.357], [-1.364, 0.115, 13.505], [-10.264, 0.071, 13.478], [-4.146, 3.989, 13.809], [-13.14, 3.965, 13.843], [-8.492, 0.707, 13.663], [-17.62, 0.776, 13.847], [-5.869, 1.132, 14.356], [-15.088, 0.912, 14.58], [-7.403, 2.255, 14.663], [-16.479, 2.18, 14.83], [-2.402, 1.191, 14.653], [-11.18, 1.102, 14.769], [-0.939, 3.58, 15.077], [-9.658, 3.465, 14.979], [-4.728, 4.667, 15.484], [-13.624, 4.598, 15.556], [-6.233, 3.578, 15.946], [-14.924, 3.321, 16.123], [-3.653, 2.975, 16.326], [-12.202, 3.165, 16.403], [-7.946, 1.534, 16.3], [-17.238, 1.753, 16.495], [-1.789, 2.401, 16.338], [-10.425, 2.368, 16.365], [-14.608, 0.941, 18.451], [-12.124, 1.008, 18.491], [-9.629, 0.994, 18.494], [-7.13, 1.2, 18.159], [-4.484, 0.886, 18.392], [-1.865, 0.988, 18.507], [-17.149, 0.877, 18.298], [-14.826, 3.341, 18.233], [-12.223, 3.426, 18.413], [-9.469, 3.434, 18.479], [-6.778, 3.595, 18.135], [-4.264, 3.276, 18.325], [-1.755, 3.443, 18.592], [-17.328, 3.288, 18.364], [-15.979, 2.154, 20.168], [-13.439, 2.204, 20.201], [-10.854, 2.213, 20.242], [-8.224, 2.228, 20.188], [-5.732, 2.191, 20.099], [-3.151, 2.172, 20.236], [-0.499, 2.173, 20.246], [-15.97, -0.255, 20.153], [-13.423, -0.218, 20.219], [-10.838, -0.204, 20.233], [-8.168, -0.163, 20.143], [-5.705, -0.215, 20.143], [-3.157, -0.215, 20.23], [-0.448, -0.188, 20.214], [-14.691, 0.992, 22.034], [-12.117, 0.992, 22.034], [-9.544, 0.992, 22.034], [-6.97, 0.992, 22.034], [-4.396, 0.992, 22.034], [-1.823, 0.992, 22.034], [-17.264, 0.992, 22.034], [-14.691, 3.386, 22.034], [-12.117, 3.386, 22.034], [-9.544, 3.386, 22.034], [-6.97, 3.386, 22.034], [-4.396, 3.386, 22.034], [-1.823, 3.386, 22.034], [-17.264, 3.386, 22.034], [-15.978, 2.189, 23.814], [-13.404, 2.189, 23.814], [-10.83, 2.189, 23.814], [-8.257, 2.189, 23.814], [-5.683, 2.189, 23.814], [-3.109, 2.189, 23.814], [-0.536, 2.189, 23.814], [-15.978, -0.205, 23.814], [-13.404, -0.205, 23.814], [-10.83, -0.205, 23.814], [-8.257, -0.205, 23.814], [-5.683, -0.205, 23.814], [-3.109, -0.205, 23.814], [-0.536, -0.205, 23.814]]}, "run_times": ["search of a film's placings with PET-MAD (128 atoms): 206 s on 16 vCPUs (AMD EPYC).", "r²SCAN+rVV10 relaxation of a slab, 5 runs (56 to 128 atoms): 35 to 744 s each on 16 vCPUs (AMD EPYC, Intel Xeon).", "r²SCAN+rVV10 levels of a slab (128 atoms): 94 s on 16 vCPUs (AMD EPYC)."]}